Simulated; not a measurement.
{"formula": "NbRu2Pt", "space_group": "P4/mmm", "property": "Bader charges", "method": {"name": "r²SCAN, with Bader's analysis of the density", "program": "our DFT code", "known_error": "In our tests on over 100 crystals, our DFT code's and VASP's mean charges of an element differed by 0.01 e in the median, and by about 0.3 e at most, in perchlorates, where our DFT code's match a calculation with all the electrons."}, "notes": ["A Bader charge is not an oxidation state: in a salt it's usually smaller, and in an alloy it also counts how the atoms share the space.", "Our own script averages the atoms' charges, and gives any maximum of the density on a bond between two like atoms of a non-metal or metalloid to those atoms.", "Electrons between the atoms, as in an electride, count as an atom's unless the density has a maximum there.", "The values leave out spin–orbit coupling."], "values": {"mean_charges_e": {"Nb": 1.48, "Ru": -0.25, "Pt": -0.98}, "mean_basin_volumes_Å3": {"Nb": 11.8, "Ru": 14.9, "Pt": 17.5}}, "structure": {"cell": {"a": 3.918, "c": 3.848}, "sites": [["Nb", "1a", 0, 0, 0], ["Ru", "2e", 0, 0.5, 0.5], ["Pt", "1c", 0.5, 0.5, 0]], "relaxed_in": "r²SCAN", "starting_structure": "a calculated one from the Alexandria database"}, "ground_state": {"method": "r²SCAN", "program": "our DFT code", "energy_above_hull_meV_per_atom": 0, "magnetic_order": "none"}, "run_times": {"this_property": ["Our DFT code, r²SCAN single point with Bader charges (4 atoms, 3,528 k-points): 21 s on 4 vCPUs (AMD EPYC)."]}}